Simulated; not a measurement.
{"formula": "BaSi6ON8", "space_group": "Imm2", "property": "Seebeck coefficient against doping and temperature", "of": {"carriers": "holes"}, "method": {"name": "Boltzmann equation at a constant relaxation time, on HSE06's bands with spin–orbit coupling, as our own script fitted them to its levels and r²SCAN's", "program": "The DFT code and BoltzTraP2 26.3.1"}, "notes": ["BoltzTraP2 interpolated the bands from 207 k-points that symmetry leaves distinct, and misses further points near the edges by about 1 meV.", "Each mass is that of one parabolic band with as many holes and the same conductivity or Seebeck coefficient.", "The values without an axis are for grains of all orientations side by side.", "While one sign of carrier conducts, the coefficient depends on how the relaxation time changes with energy, and not on its length. The second set of values has scattering in proportion to the density of states, which in doped crystals missed measurements by more, nearly always falling short, and sometimes had the wrong sign.", "Doping only moves the Fermi level in the static crystal's bands, which is crude at 10²¹ per cm³. Phonon drag and polarons are left out, and whether the crystal can be so doped or so heated isn't calculated.", "The remaining notes are on the crystal's structure and ground state.", "The gap in r²SCAN is typically 20 to 30% too narrow, by our tests."], "caution": "Some of these results are doubtful; see the notes after them.", "structure": {"cell": {"a": 8.12, "b": 9.717, "c": 4.841}, "sites": [["Ba", "2a", 0, 0, 0], ["Si", "4d", 0, 0.339, 0.4615], ["Si", "8e", 0.1959, 0.3406, 0.9653], ["O", "2b", 0, 0.5, 0.379], ["N", "4c", 0.2282, 0, 0.4356], ["N", "4d", 0, 0.3121, 0.8111], ["N", "8e", 0.1747, 0.2776, 0.3037]], "relaxed_in": "r²SCAN", "starting_structure": "a calculated one from the Materials Project"}, "values": {"net_doping_per_cm3": [1e+18, 1e+19, 1e+20, 1e+21], "seebeck_coefficient_microvolt_per_K": {"300 K": [684, 487, 301, 159], "600 K": [792, 594, 396, 204], "900 K": [823, 625, 426, 228]}, "seebeck_coefficient_with_scattering_by_density_of_states_microvolt_per_K": {"300 K": [562, 365, 179, 67], "600 K": [714, 516, 322, 161], "900 K": [785, 587, 390, 206]}, "seebeck_coefficient_by_axis_microvolt_per_K": {"a": {"300 K": [707, 510, 326, 182], "600 K": [809, 610, 413, 216], "900 K": [834, 635, 437, 237]}, "b": {"300 K": [667, 470, 282, 137], "600 K": [773, 575, 378, 188], "900 K": [808, 609, 411, 214]}, "c": {"300 K": [689, 492, 307, 164], "600 K": [802, 603, 406, 214], "900 K": [835, 636, 438, 240]}}, "conductivity_over_relaxation_time_1e18_per_ohm_m_s": {"300 K": [0.011, 0.11, 1.1, 9.4], "600 K": [0.0086, 0.086, 0.86, 8.0], "900 K": [0.0073, 0.073, 0.73, 6.9]}, "conductivity_over_relaxation_time_by_axis_1e18_per_ohm_m_s": {"a": {"300 K": [0.013, 0.13, 1.3, 13], "600 K": [0.012, 0.12, 1.2, 12], "900 K": [0.011, 0.11, 1.1, 10]}, "b": {"300 K": [0.018, 0.18, 1.7, 13], "600 K": [0.012, 0.12, 1.1, 10], "900 K": [0.0091, 0.091, 0.9, 8.4]}, "c": {"300 K": [0.0029, 0.029, 0.28, 2.5], "600 K": [0.0024, 0.024, 0.23, 2.2], "900 K": [0.0021, 0.021, 0.21, 2.0]}}, "fermi_level_below_the_valence_band_top_eV": {"300 K": [-0.13, -0.07, -0.01, 0.07], "600 K": [-0.34, -0.22, -0.1, 0.03], "900 K": [-0.57, -0.39, -0.21, -0.02]}, "conductivity_mass_in_electron_masses": {"300 K": [2.5, 2.5, 2.6, 3.0], "600 K": [3.3, 3.3, 3.3, 3.5], "900 K": [3.9, 3.9, 3.9, 4.1]}, "seebeck_mass_in_electron_masses": {"300 K": [4.4, 4.4, 4.8, 6.7], "600 K": [5.0, 5.1, 5.1, 5.0], "900 K": [4.3, 4.3, 4.3, 4.1]}, "highest_power_factor_over_relaxation_time_1e10_W_per_m_K2_s": {"300 K": 24, "600 K": 33, "900 K": 36}, "doping_at_that_power_factor_per_cm3": {"300 K": 1e+21, "600 K": 1e+21, "900 K": 1e+21}, "seebeck_coefficient_at_that_power_factor_microvolt_per_K": {"300 K": 159, "600 K": 204, "900 K": 228}, "gap_of_these_bands_eV": 5.62}, "ground_state": {"method": "r²SCAN", "program": "dft", "energy_above_hull_meV_per_atom": 0, "magnetic_order": "none"}, "notes_on_the_results": {"notes": ["The bands are r²SCAN's, corrected by a fit to HSE06's own levels at 46 k-points. Near the edges the fit misses a point that is left out of it by about 3 meV, on average.", "The bands have a gap of 5.62 eV, against a gap of 4.80 eV in r²SCAN with spin–orbit coupling.", "Within 0.3 eV of their top, the valence bands have maxima at the zone-boundary point k = (0, 1, 0) (one valley) and at a point near k = (0.37, 0.64, 0.35) (8 valleys, 0.28 eV lower). Here k is in the reciprocal axes of the conventional cell. Valleys with a barrier of under 15 meV between them count as one.", "The highest power factor is sought among the dopings of 10¹⁷ to 10²¹ per cm³ that give the coefficient the carriers' own sign, and leave the Fermi level within 0.5 eV of the gap. At 300, 600 and 900 K it is still rising at one of those limits."], "on_the_method": {"known_error": "In our only tests with gaps over 1 eV in r²SCAN, on three oxides and TiCoSb, whose gaps reach 2.2 eV, it fell short of all 14 measured coefficients, typically by a third."}}, "run_times": {"this_property": ["r²SCAN+SOC single point with band energies, 5 runs (16 atoms, 45 k-points): from 14 s (bands at 25 k-points) to 39 s (bands at 88 k-points) on 16 vCPUs (AMD EPYC), summing to 2.0 min.", "Gaussian-process model of a hybrid's correction to the bands, 3 runs: 1 to 2 s each on 4 vCPUs (AMD EPYC), summing to 5 s.", "HSE06+SOC single point with band energies, 2 runs (16 atoms, 32 k-points, light settings): 3.5 min (bands at 15 k-points) and 5.0 min (bands at 19 k-points) on 16 vCPUs (AMD EPYC).", "BoltzTraP2, band interpolation and Boltzmann transport (16 atoms, 18 bands, 207 irreducible k-points): 6 s on 4 vCPUs (AMD EPYC).", "BoltzTraP2, band interpolation and search for valleys (16 atoms, 18 bands, 207 irreducible k-points): 3 s on 4 vCPUs (AMD EPYC).", "Together these used 2.8 vCPU-hours."]}}